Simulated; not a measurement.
{"formula": "Mg5Rh2Ir", "space_group": "I4/mmm", "property": "electric field gradients and quadrupole couplings", "method": {"name": "r²SCAN", "program": "dft", "known_error": "These runs use's own PAW data, which differ from the ground state's."}, "notes": ["The gradients are for atoms at rest. Vzz is the tensor's principal value of largest size. A coupling is the size of eQVzz/h, for the isotope's tabulated quadrupole moment Q (Stone, IAEA, INDC(NDS)-0833, 2021). A site's number counts its element's sites in the structure's order.", "Spin–orbit coupling is left out, which can move the gradients at and beside Ir. In our tests it moved some heavy elements' by next to nothing, and Bi's in Bi₂Se₃ by over half."], "caution": "Some of these results are doubtful; see the notes after them.", "values": {"sites": {"Mg1": {"Vzz_1e21_V_per_m2": -0.34, "asymmetry": 0.0, "isotope": "25Mg", "quadrupole_coupling_size_MHz": 1.63, "highest_NQR_line_MHz": 0.49}, "Mg2": {"Vzz_1e21_V_per_m2": 1.55, "asymmetry": 0.5, "isotope": "25Mg", "quadrupole_coupling_size_MHz": 7.47, "highest_NQR_line_MHz": 2.15}, "Rh": {"Vzz_1e21_V_per_m2": 4.73, "asymmetry": 0.23}, "Ir": {"Vzz_1e21_V_per_m2": 12.0, "asymmetry": 0.0, "Vzz_axis": "along c", "isotope": "191Ir", "quadrupole_coupling_size_MHz": 237, "highest_NQR_line_MHz": 119}}}, "structure": {"cell": {"a": 6.326, "c": 6.256}, "sites": [["Mg", "2a", 0, 0, 0], ["Mg", "8f", 0.25, 0.25, 0.25], ["Rh", "4c", 0, 0.5, 0], ["Ir", "2b", 0, 0, 0.5]], "relaxed_in": "r²SCAN", "starting_structure": "a calculated one from the Alexandria database"}, "ground_state": {"method": "r²SCAN", "program": "dft", "energy_above_hull_meV_per_atom": 59, "magnetic_order": "none"}, "notes_on_the_results": {"notes": ["By Löwdin's projections in the DFT code, Ir's d orbitals hold 8.69 electrons, and dxy + dx²−y² − (dxz + dyz)/2 − dz² is −0.07, with z along the axis of Vzz. These counts move charge from anions to cations, so they compare only between sites with like neighbours, and to about 0.03 electron. A positive imbalance makes Vzz more positive, but uneven p orbitals, which aren't counted, often outweigh it.", "The gradient at Ir is less sure than the known error says.", "At Mg1, Mg2 and Rh, a coarser mesh of k-points may change the gradient by up to a quarter, or by 0.04 × 10²¹ V/m² where it is small."]}, "run_times": {"this_property": ["r²SCAN single point with electric field gradients (8 atoms, 2,916 k-points): 29 s on 4 vCPUs (Intel Xeon).", "r²SCAN single point with electric field gradients on a coarser k-mesh as a check (8 atoms, 1,372 k-points): 32 s on 4 vCPUs (Intel Xeon).", "r²SCAN single point (8 atoms, 9×9×9 k-mesh): 15 s on 4 vCPUs (AMD EPYC).", "Together these used 5.1 vCPU-minutes."]}}